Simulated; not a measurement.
{"formula": "VRh2Zn", "space_group": "Pmmm", "property": "surface energy and work function", "of": {"face": "(0 1 1)", "termination": "VZn, with 2 Rh at 0.14 Å beneath it as cut"}, "method": {"name": "r²SCAN on a slab", "program": "dft", "known_error": "In our r²SCAN tests on four faces of Fe and Ni, work functions were 0.25 to 1.0 eV too low, and Fe's mean surface energy matched measurement; other magnets' are untested."}, "notes": ["The slab was started in the crystal's magnetic order, and no other was tried at the face.", "The surface stress is rough: in our test on one face of a metal, it went from 0.8 to 1.9 N/m with the mesh and the thickness.", "The moments are sizes, for each element's outermost atoms, however deep those lie. Each is within a sphere whose radius is about 0.4 of its atom's shortest bond, so a change in that bond at the face changes the value by that alone.", "The slab is bare and stoichiometric. A learned potential (PET-OMat) chose its cut and starting positions, from which r²SCAN relaxed it, with its middle held. A reconstruction may have been missed, and no other thickness was tried.", "The remaining notes are on the crystal's structure and ground state.", "r²SCAN can give a metal moments that are too large, or that the real one lacks, and can choose the wrong order."], "caution": "Some of these results are doubtful; see the notes after them.", "values": {"surface_energy_J_per_m2": 2.14, "work_function_eV": 4.56, "tensile_surface_stress_averaged_over_directions_N_per_m": 2.5, "outer_atoms_move_out_from_slab_middle_A": {"Zn": 0.13, "V": -0.1}, "moment_within_spheres_of_topmost_atoms_μB": {"V": 1.43}, "their_moment_within_spheres_in_the_crystal_μB": {"V": 1.06}}, "structure": {"cell": {"a": 2.968, "b": 5.89, "c": 6.152}, "sites": [["V", "2m", 0, 0.2292, 0], ["Rh", "2s", 0.5, 0, 0.2611], ["Rh", "2t", 0.5, 0.5, 0.2329], ["Zn", "2n", 0, 0.2653, 0.5]], "relaxed_in": "r²SCAN", "starting_structure": "a calculated one from the Alexandria database", "slab": {"atoms": 48, "thickness_A": 12.8, "surface_cell": {"a": 2.97, "b": 17.03, "gamma": 90.0}}}, "ground_state": {"method": "r²SCAN", "program": "dft", "energy_above_hull_meV_per_atom": 6, "magnetic_order": "antiferromagnetic"}, "notes_on_the_results": {"notes": ["Those differ slightly, which adds to the error of any difference between the runs, and can by itself fail a check.", "Relaxed in a learned potential, the crystal itself gains a little by distorting, which may have lowered this surface energy by up to 0.10 J/m².", "The cut breaks 15.8 Rh–Zn (2.61 Å), 15.8 V–Rh (2.57 Å), 7.9 Rh–Rh (2.95 Å), 4.0 V–V (2.70 Å) and 4.0 Zn–Zn (2.76 Å) bonds per nm², for the two new faces together.", "Another cut of this face gives 2.13 J/m².", "The remaining notes are on the crystal's structure and ground state.", "The crystal's relaxation began in space group P4/mmm with 4 atoms in the primitive cell, and didn't keep that symmetry.", "Against the structure on which the magnetic orders were first compared, the lowest one's relaxation shifts atoms by up to 0.12 Å."]}, "run_times": {"this_property": ["The learned potential PET-OMat, first guess at the structure, which DFT may not use (16 atoms): 10 s on 4 vCPUs (AMD EPYC).", "The learned potential PET-OMat, screening and relaxations of candidate slabs, 3 runs (at most 96 atoms): from 49 s (1 face) to 5.2 min (12 faces) on 16 vCPUs (AMD EPYC), summing to 7.0 min.", "r²SCAN relaxation in a fixed cell, 6 runs (spin-polarised, cell with vacuum): from 65 s (32 atoms, 52 k-points, 6 steps) to 6.0 min (48 atoms, 39 k-points, 9 steps) on 16 vCPUs, summing to 21 min.", "r²SCAN single point, 9 runs (spin-polarised): from 34 s (16 atoms, 1,045 k-points) to 2.8 min (48 atoms, 76 k-points, cell with vacuum) on 16 vCPUs, summing to 13 min.", "r²SCAN relaxation in a fixed cell (16 atoms, 78 k-points, spin-polarised, cell with vacuum, 5 steps): 9.3 min on 16 vCPUs (Intel Xeon).", "Together these used 13 vCPU-hours.", "These runs were for 6 cuts of its faces together."]}}